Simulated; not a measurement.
{"formula": "LiCrGe2O6", "space_group": "P2_1/c", "property": "the elastic constants, and the bulk, shear and Young's moduli", "method": {"name": "small strains, starting from the crystal as relaxed in rVV10", "program": "VASP 6.6.1", "run_in": "rVV10", "as_run": ["VASP strained the relaxed crystal, in rVV10."], "in_general": "The cell is strained slightly along each independent direction, its atoms are relaxed, and the elastic constants are read from the stresses, in the ground state's own method and magnetic order. The moduli are Hill's means for a dense polycrystal at 0 K. They say how a perfect crystal gives at first, and nothing of when it yields or breaks. Our DFT code, VASP or ABINIT gives the forces and stresses, and our own scripts fit the constants to them. Outside our DFT code they also relax the atoms, and they correct VASP's stress for its cutoff."}, "notes": ["VASP strained the relaxed crystal, in rVV10."], "structure": {"cell": {"a": 9.692, "b": 8.799, "c": 5.392, "beta": 103.15}, "sites": [["Li", "4e", 0.2418, 0.0121, 0.459], ["Cr", "4e", 0.2486, 0.66, 0.456], ["Ge", "4e", 0.0549, 0.1579, 0.8291], ["Ge", "4e", 0.4531, 0.1548, 0.2268], ["O", "4e", 0.114, 0.1813, 0.1697], ["O", "4e", 0.1339, 0.5058, 0.2378], ["O", "4e", 0.1368, 0.6664, 0.7377], ["O", "4e", 0.3561, 0.6647, 0.1776], ["O", "4e", 0.3799, 0.2032, 0.496], ["O", "4e", 0.387, 0.5299, 0.6675]], "relaxed_in": "rVV10", "starting_structure": "a measured one from the Crystallography Open Database"}, "values": {"bulk_modulus_in_GPa": 104, "shear_modulus_in_GPa": 55, "Young's_modulus_in_GPa": 141}, "notes_on_the_results": {"notes": ["Elastic constants in GPa (atoms relaxed under strains of about 1%, x along a and y in the plane of a and b): C₁₁ = 186, C₁₂ = 81.6, C₁₃ = 69.6, C₂₂ = 166, C₂₃ = 63.1, C₃₃ = 162, C₄₄ = 54.1, C₅₅ = 63.7, C₆₆ = 62.0, C₁₅ = 8.8, C₂₅ = 1.9, C₃₅ = −5.4, C₄₆ = 3.4.", "A polycrystal, by Hill's mean: bulk modulus 104 GPa, shear modulus 55.4 GPa, Young's modulus 141 GPa, Poisson's ratio 0.27."]}, "run_times": {"this_calculation": ["The learned potential PET-OMat, finite-difference Hessian to precondition DFT's relaxation, 9 runs (40 atoms): 14 to 26 s each on 4 vCPUs, summing to 3.2 min.", "VASP, rVV10 relaxation in a fixed cell for the elastic constants, 9 runs (40 atoms, 54 k-points, spin-polarised): from 22 min (2 steps) to 83 min (6 steps) on 32 vCPUs (AMD EPYC), summing to 7.9 h.", "Together these used 252 vCPU-hours."]}}